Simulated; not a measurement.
{"formula": "ZnFe2O4", "space_group": "Fd-3m", "property": "the optical frequencies, with the atoms that move in each", "method": {"name": "lattice dynamics at Γ, starting from the crystal as relaxed in vdW-DF2", "program": "VASP 6.6.1", "run_in": "vdW-DF2", "as_run": ["VASP calculated the vibrations at Γ from displacements in vdW-DF2, for the relaxed crystal, in its magnetic order and averaged over that order's domains."], "in_general": "The harmonic frequencies at the zone centre of the primitive cell are calculated in the ground state's own method and magnetic order, for a metal or an insulator. They leave out the longitudinal shift, anharmonicity and the rest of the zone, so they can't show that a crystal is stable. Against 15 or more crystals' measurements, r²SCAN's and HSE06's highest frequency was typically 2 or 3% off, more if soft. Our DFT code gives the force constants, or VASP the forces on displaced atoms, from which our own scripts take them. The scripts impose the crystal's symmetry and the acoustic sum rule, and find the modes."}, "notes": ["VASP calculated the vibrations at Γ from displacements in vdW-DF2, for the relaxed crystal, in its magnetic order and averaged over that order's domains."], "structure": {"origin_choice": 2, "cell": {"a": 8.645}, "sites": [["Zn", "8a", 0.125, 0.125, 0.125], ["Fe", "16d", 0.5, 0.5, 0.5], ["O", "32e", 0.2611, 0.2611, 0.2611]], "relaxed_in": "vdW-DF2", "starting_structure": "a measured one from the Crystallography Open Database"}, "values": {"lowest_optical_vibration_at_Γ_in_cm⁻¹": 80, "highest_vibration_at_Γ_without_the_longitudinal_shift_in_cm⁻¹": 570}, "notes_on_the_results": {"notes": ["Optical vibrations at Γ in cm⁻¹, each with the element that has the largest share of its kinetic energy: 80 (×3, 99% Fe), 141 (×3, 47% Zn), 157 (×3, 93% Zn), 169 (×2, 100% Fe), 235 (×3, 100% O), 247 (×3, 60% O), 285 (×2, 100% O), 292 (×3, 68% Fe), 298 (×3, 99% O), 336 (×3, 93% O), 352 (94% Fe), 424 (×2, 100% O), 442 (×3, 87% O), 466 (×3, 100% O), 560 (94% O), 570 (100% O). In a polar crystal these are the transverse frequencies.", "Each element's frequency in cm⁻¹, if one of its atoms moved in every primitive cell, all in step, with the other atoms held, as a root mean square over sites and directions: Zn 174, Fe 212 and O 366. The root mean square of all the frequencies at Γ, with the three acoustic ones as zero, is 306 cm⁻¹."]}, "run_times": {"this_calculation": ["VASP, vdW-DF2 forces in one displaced cell for Γ phonons, 11 runs (28 atoms, 108 k-points, spin-polarised): 19 to 47 min each on 16 vCPUs, summing to 6.9 h."]}}